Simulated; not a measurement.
{"formula": "Ba2TaO3N", "space_group": "Cmcm", "property": "Seebeck coefficient against doping and temperature", "of": {"carriers": "electrons"}, "method": {"name": "Boltzmann equation at a constant relaxation time, on HSE06's bands with spin–orbit coupling, as our own script fitted them to its levels and r²SCAN's", "program": "The DFT code and BoltzTraP2 26.3.1", "known_error": "In our only tests with gaps over 1 eV in r²SCAN, on three oxides and TiCoSb, whose gaps reach 2.2 eV, it fell short of all 14 measured coefficients, typically by a third."}, "notes": ["BoltzTraP2 interpolated the bands from 189 k-points that symmetry leaves distinct, and misses further points near the edges by about 1 meV.", "Each mass is that of one parabolic band with as many electrons and the same conductivity or Seebeck coefficient.", "While one sign of carrier conducts, the coefficient depends on how the relaxation time changes with energy, and not on its length. The second set of values has scattering in proportion to the density of states, which in doped crystals missed measurements by more, nearly always falling short, and sometimes had the wrong sign.", "The highest power factor is sought among the dopings of 10¹⁷ to 10²¹ per cm³ that give the coefficient the carriers' own sign, and leave the Fermi level within 0.5 eV of the gap.", "Doping only moves the Fermi level in the static crystal's bands, which is crude at 10²¹ per cm³. Phonon drag and polarons are left out, and whether the crystal can be so doped or so heated isn't calculated.", "The remaining notes are on the crystal's structure and ground state.", "The gap in r²SCAN is typically 20 to 30% too narrow, by our tests."], "caution": "Some of these results are doubtful; see the notes after them.", "structure": {"cell": {"a": 13.396, "b": 5.854, "c": 5.817}, "sites": [["Ba", "8g", 0.1454, 0.2383, 0.25], ["Ta", "4c", 0, 0.7306, 0.25], ["O", "4a", 0, 0, 0], ["O", "8g", 0.1504, 0.7615, 0.25], ["N", "4b", 0, 0.5, 0]], "relaxed_in": "r²SCAN", "starting_structure": "a calculated one from the Open Quantum Materials Database"}, "values": {"net_doping_per_cm3": [1e+18, 1e+19, 1e+20, 1e+21], "seebeck_coefficient_microvolt_per_K": {"300 K": [-477, -279, -91, null], "600 K": [-538, -340, -145, null], "900 K": [-574, -376, -179, null]}, "seebeck_coefficient_with_scattering_by_density_of_states_microvolt_per_K": {"300 K": [-462, -267, -87, null], "600 K": [-530, -332, -138, null], "900 K": [-565, -367, -170, null]}, "seebeck_coefficient_by_axis_microvolt_per_K": {"a": {"300 K": [-391, -193, -18, null], "600 K": [-452, -254, -62, null], "900 K": [-490, -292, -101, null]}, "b": {"300 K": [-478, -280, -92, null], "600 K": [-539, -341, -145, null], "900 K": [-575, -376, -180, null]}, "c": {"300 K": [-477, -279, -91, null], "600 K": [-538, -340, -145, null], "900 K": [-574, -376, -179, null]}}, "conductivity_over_relaxation_time_1e18_per_ohm_m_s": {"300 K": [0.085, 0.85, 8.3, null], "600 K": [0.082, 0.82, 8.0, null], "900 K": [0.08, 0.8, 7.8, null]}, "conductivity_over_relaxation_time_by_axis_1e18_per_ohm_m_s": {"a": {"300 K": [0.0002, 0.0018, 0.0065, null], "600 K": [9.8e-05, 0.00092, 0.0052, null], "900 K": [6.4e-05, 0.00061, 0.0041, null]}, "b": {"300 K": [0.1, 1.0, 9.8, null], "600 K": [0.098, 0.98, 9.6, null], "900 K": [0.095, 0.95, 9.3, null]}, "c": {"300 K": [0.15, 1.5, 15, null], "600 K": [0.15, 1.5, 15, null], "900 K": [0.14, 1.4, 14, null]}}, "fermi_level_above_the_conduction_band_bottom_eV": {"300 K": [-0.08, -0.02, 0.08, null], "600 K": [-0.21, -0.09, 0.06, null], "900 K": [-0.36, -0.18, 0.04, null]}, "conductivity_mass_in_electron_masses": {"300 K": [0.33, 0.33, 0.34, null], "600 K": [0.34, 0.34, 0.35, null], "900 K": [0.35, 0.35, 0.36, null]}, "seebeck_mass_in_electron_masses": {"300 K": [0.88, 0.86, 0.7, null], "600 K": [0.71, 0.7, 0.63, null], "900 K": [0.62, 0.62, 0.57, null]}, "highest_power_factor_over_relaxation_time_1e10_W_per_m_K2_s": {"300 K": 8.9, "600 K": 17, "900 K": 25}, "doping_at_that_power_factor_per_cm3": {"300 K": 4e+19, "600 K": 7e+19, "900 K": 1e+20}, "seebeck_coefficient_at_that_power_factor_microvolt_per_K": {"300 K": -166, "600 K": -170, "900 K": -170}, "gap_of_these_bands_eV": 1.97}, "ground_state": {"method": "r²SCAN", "program": "dft", "energy_above_hull_meV_per_atom": 0, "magnetic_order": "none"}, "notes_on_the_results": {"notes": ["The bands are r²SCAN's, corrected by a fit to HSE06's own levels at 38 k-points. Near the edges the fit misses a point that is left out of it by about 1 meV, on average.", "The bands have a gap of 1.97 eV, against a gap of 1.37 eV in r²SCAN with spin–orbit coupling.", "Within 0.3 eV of their bottom, the conduction bands have minima at Γ (one valley).", "A null Seebeck coefficient at one doping is where the Fermi level would lie over 0.5 eV beyond the gap, which wasn't calculated.", "The values without an axis are for grains of all orientations side by side. It can conduct under 5% as well along a as it does at best, so the coefficient there is of little use."]}, "run_times": {"this_property": ["r²SCAN+SOC single point with band energies, 5 runs (14 atoms, 36 k-points): from 7 s (bands at 8 k-points) to 25 s (bands at 89 k-points) on 16 vCPUs (AMD EPYC), summing to 80 s.", "Gaussian-process model of a hybrid's correction to the bands, 3 runs: 1 to 2 s each on 4 vCPUs (AMD EPYC), summing to 4 s.", "HSE06+SOC single point with band energies, 2 runs (14 atoms, 3×3×3 k-mesh, light settings): 1.8 min (bands at 12 k-points) and 1.9 min (bands at 18 k-points) on 16 vCPUs (AMD EPYC).", "BoltzTraP2, band interpolation and Boltzmann transport (14 atoms, 5 bands, 189 irreducible k-points): 4 s on 4 vCPUs (AMD EPYC).", "BoltzTraP2, band interpolation and search for valleys (14 atoms, 5 bands, 189 irreducible k-points): 3 s on 4 vCPUs (AMD EPYC).", "Together these used 81 vCPU-minutes."]}}